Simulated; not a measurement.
{"formula": "GdRuIrGe2", "space_group": "I-4m2", "property": "relaxed structure and formation energy", "method": {"name": "r²SCAN", "program": "dft", "known_error": "On alloys and other crystals with few anions or none in our tests, it missed measured formation enthalpies by 0.05 eV per atom and volumes by 1.5% on average. Its competing phases and elements may have used any of our builds. Put on one zero, their energies agreed within 0.13 meV per atom in nine of ten, but about one magnetic run in fifty ended in another state."}, "notes": ["A learned potential took the relaxation's first steps, and DFT finished it. No distortion of lower symmetry was looked for, except any that an order of spins or orbitals brings, so the crystal may be unstable against one.", "The values with spin–orbit coupling rest on a further run, with no atom moved and the spins started along c. All the others leave it out.", "The hull is built from a list of measured and predicted phases of these elements, in the same method. Most of those were relaxed by a learned potential and then loosely by DFT, which in a few left the potential's cell as it was.", "In our tests the cohesive energies of 22 transition metals missed by 0.4 eV per atom on average, and a compound carries its elements' errors in proportion.", "The states at the Fermi level are averaged over about 0.1 eV.", "Our list of phases has no other structure of this formula, so none was compared.", "r²SCAN can choose the wrong magnetic order in a metal."], "caution": "Some of these results are doubtful; see the notes after them.", "values": {"formation_energy_eV_per_atom": -0.789, "energy_above_hull_meV_per_atom": 0, "cohesive_energy_eV_per_atom": 5.83, "band_gap_eV": 0.0, "states_at_fermi_level_per_eV_per_atom": 0.34, "unenhanced_sommerfeld_coefficient_mJ_per_K2_per_mol_of_atoms": 0.8, "density_g_per_cm3": 11.15, "volume_Å3_per_atom": 17.74, "magnetic_order": "antiferromagnetic", "kind_of_order_is_decided_in_this_method": false, "net_moment_μB_per_formula_unit": 0.0, "formation_energy_with_spin_orbit_eV_per_atom": -0.781, "band_gap_with_spin_orbit_eV": 0.0, "states_at_fermi_level_with_spin_orbit_per_eV_per_atom": 0.34, "dimensions_of_bonding": 3, "is_polar": false, "nearest_neighbours_Å": {"Ir–Ge": 2.44, "Ru–Ge": 2.44, "Gd–Ge": 3.23}, "neighbours": {"Gd": "8 Ge at 3.23 Å, 4 Ru at 3.27 Å and 4 Ir at 3.27 Å [2 more Ge at 3.75 Å]", "Ru": "4 Ge at 2.44 Å, 4 Ir at 2.97 Å and 4 Gd at 3.27 Å", "Ir": "4 Ge at 2.44 Å, 4 Ru at 2.97 Å and 4 Gd at 3.27 Å", "Ge": "2 Ru at 2.44 Å, 2 Ir at 2.44 Å, 1 Ge at 2.55 Å and 4 Gd at 3.23 Å [1 more Gd at 3.75 Å]"}, "lowest_mixture_of_other_formulas": [{"formula": "Gd2Ru3IrGe4", "space_group": "P-4m2", "share_of_atoms": 0.667, "formation_energy_eV_per_atom": -0.74, "structure_is_by_analogy": true}, {"formula": "GdIr2Ge2", "space_group": "I4/mmm", "share_of_atoms": 0.333, "formation_energy_eV_per_atom": -0.822, "structure_is_by_analogy": true}], "energy_above_that_mixture_meV_per_atom": -21}, "structure": {"cell": {"a": 4.202, "c": 10.046}, "sites": [["Gd", "2a", 0, 0, 0], ["Ru", "2c", 0, 0.5, 0.25], ["Ir", "2d", 0, 0.5, 0.75], ["Ge", "4e", 0, 0, 0.3732]], "relaxed_in": "r²SCAN", "before_relaxation": {"source": "a guess, made by putting other elements into another crystal's structure, and relaxing or resizing it with learned potentials", "space_group": "I-4m2", "cell": {"a": 4.194, "c": 10.107}, "sites": [["Gd", "2a", 0, 0, 0], ["Ru", "2c", 0, 0.5, 0.25], ["Ir", "2d", 0, 0.5, 0.75], ["Ge", "4e", 0, 0, 0.3735]]}}, "notes_on_the_results": {"notes": ["The formation energy is relative to ferromagnetic hcp Gd, hcp Ru, fcc Ir and diamond Ge.", "The relaxed crystal is itself among the listed phases, one built by analogy with a form of LaRuIrGe₂.", "The magnetic order is undecided, since the lowest states are too close to rank with confidence."]}, "run_times": {"relaxation_and_ground_state": ["The learned potential PET-OMat, first guess at the structure, which DFT may not use (5 atoms): 8 s on 4 vCPUs (Intel Xeon).", "r²SCAN single point, 9 runs (spin-polarised): from 15 s (5 atoms, 128 k-points) to 50 s (5 atoms, 1,152 k-points) on 4 vCPUs (Intel Xeon), summing to 4.8 min.", "r²SCAN single point, 2 runs (10 atoms, spin-polarised): 37 s (256 k-points, light settings) and 54 s (576 k-points) on 16 vCPUs (Intel Xeon).", "r²SCAN relaxation, 2 runs (spin-polarised): 15 s (5 atoms, 512 k-points, 6 steps) and 84 s (10 atoms, 576 k-points, 5 steps) on 16 vCPUs (Intel Xeon).", "r²SCAN single point with band energies (10 atoms, 576 k-points, bands at 314 k-points, spin-polarised): 68 s on 16 vCPUs (Intel Xeon).", "r²SCAN single point with density of states (10 atoms, 135 k-points, 1,080-point k-mesh for the density of states, spin-polarised): 34 s on 16 vCPUs (Intel Xeon).", "r²SCAN+SOC single point with density of states (10 atoms, 135 k-points, 1,080-point k-mesh for the density of states): 2.4 min on 16 vCPUs (Intel Xeon).", "Together these used 2.3 vCPU-hours."]}}